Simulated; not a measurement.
{"formula": "Ba2SmInSe5", "space_group": "Cmc2_1", "property": "relaxed structure and ground state", "method": {"name": "LAK", "program": "VASP 6.6.1", "in_general": "The crystal is relaxed with density functional theory in VASP, a plane-wave PAW code, using LAK, a meta-GGA functional, with spin. DFT starts from a learned potential's guess (PET-MAD or PET-OMat) where that lies near the starting structure, and from the starting structure too where the guess goes far. A few collinear magnetic orders are tried wherever a moment survives, and the relaxation keeps the starting symmetry unless such an order lowers it. All this is at 0 K, for perfectly ordered crystals, without zero-point energy, spin–orbit coupling, a Hubbard U or long-range dispersion forces. VASP gives the energies, forces and stresses, and our own optimiser moves the atoms and the cell, with the stress corrected for the finite cutoff.", "caveats": ["Sm's empty 4f level may really lie below the conduction band, and narrow the gap.", "Holding 4f in the core can leave false steps in formation energy against La and Lu, which keep it in the valence. We haven't measured them in LAK. A frozen 4f shell overstates the lanthanides' contraction. In our r²SCAN tests against measured cells, insulators' volumes were typically 2% too large with Pr or Nd and 1 to 2% too small with Dy to Tm, against 0.5% too large with Y, La or Lu.", "Our PAW files hold the 4f electrons of Sm in the core, as those of a trivalent ion, so its 4f moments and levels are left out unless a method treats that shell by name."]}, "notes": ["Sm is calculated as trivalent, with its 4f electrons held in the core, so their moment and levels are left out.", "Holding 4f in the core can leave false steps in formation energy against La and Lu, which keep it in the valence. We haven't measured them in LAK. A frozen 4f shell overstates the lanthanides' contraction. In our r²SCAN tests against measured cells, insulators' volumes were typically 2% too large with Pr or Nd and 1 to 2% too small with Dy to Tm, against 0.5% too large with Y, La or Lu. Sm's empty 4f level may really lie below the conduction band, and narrow the gap."], "values": {"volume_Å3_per_atom": 32.15, "density_g_per_cm3": 5.36, "formation_energy_eV_per_atom": -1.876, "band_gap_eV": 1.8, "least_direct_gap_eV": 1.8, "magnetic_order_without_4f_moments": "none"}, "structure": {"cell": {"a": 4.371, "b": 19.411, "c": 13.642}, "sites": [["Ba", "4a", 0, 0.1157, 0], ["Ba", "4a", 0, 0.1313, 0.3658], ["Sm", "4a", 0, 0.2112, 0.6604], ["In", "4a", 0, 0.447, 0.2426], ["Se", "4a", 0, 0.0485, 0.6318], ["Se", "4a", 0, 0.2896, 0.0181], ["Se", "4a", 0, 0.315, 0.3103], ["Se", "4a", 0, 0.3563, 0.6796], ["Se", "4a", 0, 0.4955, 0.9109]], "relaxed_in": "LAK", "starting_structure": "a measured one from the Crystallography Open Database", "before_relaxation": {"space_group": "Cmc2_1", "cell": {"a": 4.287, "b": 18.805, "c": 13.25}, "sites": [["Ba", "4a", 0, 0.1162, 0], ["Ba", "4a", 0, 0.1312, 0.3675], ["Sm", "4a", 0, 0.2108, 0.6642], ["In", "4a", 0, 0.4486, 0.2447], ["Se", "4a", 0, 0.0481, 0.6324], ["Se", "4a", 0, 0.291, 0.0208], ["Se", "4a", 0, 0.3143, 0.3153], ["Se", "4a", 0, 0.3588, 0.6814], ["Se", "4a", 0, 0.4948, 0.9163]]}}, "measured": ["Measured at 153 K: a = 4.287 Å, b = 18.805 Å and c = 13.250 Å (Yin et al., Inorganic Chemistry, 2012; COD 4329520). The relaxed volume is 8.4% larger. In the measured cell, the relaxed fractional coordinates put every atom within 0.05 Å of its measured place."], "notes_on_the_results": {"notes": ["Relaxed Ba₂SmInSe₅: space group Cmc2_1, 18 atoms in the primitive cell, 32.15 Å³ per atom, 5.36 g/cm³", "Neighbours: Ba1 and Ba2 have 8 Se at 3.33 to 3.97 Å [more Se from 4.73 Å]. Sm has 6 Se at 2.83 to 3.18 Å [SmSe₆ octahedron, uneven bonds, angles 85 to 97°]. In has 4 Se (1 at 2.55, 2 at 2.66 and 1 at 2.72 Å) [InSe₄, with angles of 96, 103, 111 and 120°]. Se1 has 2 In at 2.66 Å (111° apart), 1 Sm at 3.18 Å and 2 Ba at 3.66 and 3.97 Å. Se2 has 2 Sm at 2.92 Å (97° apart) and 3 Ba at 3.38 Å. Se3 has 1 In at 2.72 Å, 2 Sm at 3.04 Å and 3 Ba (2 at 3.64 and 1 at 3.65 Å). Se4 has 1 Sm at 2.83 Å and 4 Ba (2 at 3.33 and 2 at 3.36 Å). Se5 has 1 In at 2.55 Å and 4 Ba (2 at 3.35 and 2 at 3.42 Å). The shortest Sm–In distance is 3.93 Å.", "Formation energy: −1.876 eV per atom, from bcc Ba (space group Im-3m), rhombohedral Sm (space group R-3m, with weak antiferromagnetic 5d moments in LAK), tetragonal In (space group I4/mmm) and trigonal Se (space group P3_121).", "Magnetism: no moments survive from a start with parallel spins. Sm's 4f moment is left out, since its 4f electrons are held in the core.", "Band gap (LAK): 1.80 eV, direct, at Γ."]}, "run_times": {"this_calculation": ["The learned potential PET-OMat, first guess at the structure, which DFT may not use (18 atoms): 9 s on 4 vCPUs (AMD EPYC).", "VASP, LAK single point (18 atoms, 10 k-points, spin-polarised, light settings): 9.3 min on 4 vCPUs (AMD EPYC).", "VASP, LAK single point (18 atoms, 40 k-points): 5.3 min on 16 vCPUs (AMD EPYC).", "The learned potential PET-OMat, finite-difference Hessian to precondition DFT's relaxation (18 atoms): 13 s on 4 vCPUs (AMD EPYC).", "VASP, LAK relaxation (18 atoms, 10 k-points, 4 steps): 6.8 min on 16 vCPUs (Intel Xeon).", "VASP, LAK single point with band energies (18 atoms, 20 k-points, bands at 59 k-points): 14 min on 16 vCPUs (AMD EPYC).", "Together these used 7.7 vCPU-hours."]}}